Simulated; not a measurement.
{"formula": "Ca2Pt4InSn3", "space_group": "P-4m2", "property": "orbital make-up of the electronic states", "method": {"name": "r²SCAN, with Löwdin's projections of the states", "program": "our DFT code", "known_error": "In our tests on 61 crystals, our DFT code and VASP agreed within 0.05 eV on a centre and 1 point on a share nine times in ten, but another choice of orbitals often changes a share by 10 to 60% of itself, and typically moves a centre by 0.1 eV, or by 0.3 for an early metal's d and 0.7 for a metal's p."}, "notes": ["Our DFT code projects the states on free atoms' orbitals, made orthogonal by Löwdin's method, and our own script averages over energy, so counts and shares are approximate.", "A shell's centre is the mean energy of the middle 80% of its filled states, over all its element's atoms, and its marks are the means around their 10% and 90% points. Its count includes its share of the bonds, so a formally empty shell has one too.", "Energies are from the Fermi level, and states are counted down to −12 eV, or −17 for In 5s, In 5p, Sn 5s and Sn 5p. A shell may have gaps between its marks, so its centre is a mean and needn't be a level. Weight in a distant band can pull a mark far out, and the centre too.", "Densities of states are of both spins, and are converged to about 5%, except beside narrow peaks and in dips. Those at the Fermi level are averaged over about 0.1 eV, so beside a steep edge they take in its tail.", "The rest of the states lies in shells that aren't named, such as most elements' outer s, or in no orbital, as between the atoms. Most metals' empty p shells aren't projected on, so their neighbours' counts and shares take in part of that weight.", "The empty d shell of Ca is projected on for the shares, and not for the counts.", "The d shell of Ca is wide enough to take in part of the neighbours' states, so its weight at the Fermi level can be too high.", "These states are calculated without spin–orbit coupling, which would split In 5p, Pt 5d and Sn 5p."], "values": {"filled_shells": {"Pt 5d": {"electrons_per_atom": 9.2, "centre_eV": -3.44, "lower_mark_eV": -5.0, "upper_mark_eV": -1.9}, "In 5s": {"electrons_per_atom": 1.2, "centre_eV": -5.96, "lower_mark_eV": -9.2, "upper_mark_eV": -1.4}, "In 5p": {"electrons_per_atom": 2.3, "centre_eV": -3.48, "lower_mark_eV": -8.3, "upper_mark_eV": -0.4}, "Sn 5s": {"electrons_per_atom": 1.5, "centre_eV": -7.93, "lower_mark_eV": -9.7, "upper_mark_eV": -2.1}, "Sn 5p": {"electrons_per_atom": 2.9, "centre_eV": -3.48, "lower_mark_eV": -6.0, "upper_mark_eV": -0.5}}, "states_at_the_fermi_level_per_eV_per_atom": 0.47, "mean_states_per_eV_per_atom_in_ranges_from_the_fermi_level": {"−1.5 to 0 eV": 0.45, "−0.3 to 0 eV": 0.51, "0 to 0.3 eV": 0.43, "0 to 1.5 eV": 0.38}, "shares_at_the_fermi_level_percent": {"Sn 5p": 31, "Pt 5d": 27, "Ca 3d": 17, "In 5p": 10, "Sn 5s": 3, "In 5s": 1, "the rest": 11}, "states_at_the_fermi_level_per_eV_per_atom_of_its_element": {"Ca 3d": 0.39, "Pt 5d": 0.31, "In 5s": 0.053, "In 5p": 0.47, "Sn 5s": 0.051, "Sn 5p": 0.48}}, "structure": {"cell": {"a": 4.501, "c": 10.978}, "sites": [["Ca", "2g", 0, 0.5, 0.2434], ["Pt", "1a", 0, 0, 0], ["Pt", "1b", 0.5, 0.5, 0], ["Pt", "2g", 0, 0.5, 0.6361], ["In", "1c", 0.5, 0.5, 0.5], ["Sn", "1d", 0, 0, 0.5], ["Sn", "2g", 0, 0.5, 0.8717]], "relaxed_in": "r²SCAN", "starting_structure": "a calculated one from the Alexandria database"}, "ground_state": {"method": "r²SCAN", "program": "our DFT code", "energy_above_hull_meV_per_atom": 53, "magnetic_order": "none"}, "notes_on_the_results": {"notes": ["Within 1.5 eV of the Fermi level the density of states, per eV and atom and averaged over about 0.1 eV, is highest (0.62) at −0.45 eV. Within 1.5 eV of the Fermi level it is lowest (0.30) at the upper end of that range."]}, "run_times": {"this_property": ["Our DFT code, r²SCAN single point with density of states, 2 runs (10 atoms, 256 k-points, 1,350-point k-mesh for the density of states): 22 to 24 s each on 16 vCPUs (AMD EPYC).", "Of these, the runs added for the analysis of the shells (methods run: r²SCAN) used 6.4 vCPU-minutes.", "Of these, the runs added for the analysis of the Fermi level (methods run: r²SCAN) used 5.9 vCPU-minutes.", "A calculation may also rest on runs that weren't added for it."]}}